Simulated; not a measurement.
{"formula": "Th2(BO4)(PO4)", "space_group": "P2_1/c", "property": "spin–orbit splittings at the band edges", "method": {"name": "r²SCAN with spin–orbit coupling", "program": "dft", "known_error": "In our tests on 11 semiconductors with no atom heavier than tellurium, r²SCAN's split-off energies were typically 5% under the measured ones (in Carrier and Wei, arXiv:cond-mat/0403409), while its gaps are usually too narrow, and its spin splittings have had only one test against measurement (Sakano et al., arXiv:1205.3005)."}, "notes": ["The bands, and so the gap, were made self-consistent with spin–orbit coupling, with no atom moved.", "The crystal has an inversion, which with time reversal keeps every level twofold, so no band's spins are split.", "Coordinates of k are in the reciprocal axes of the conventional cell.", "The remaining notes are on the crystal's structure and ground state.", "The gap in r²SCAN is typically 20 to 30% too narrow, by our tests."], "values": {"r²SCAN_gap_without_the_coupling_eV": 5.17, "r²SCAN_gap_with_the_coupling_eV": 5.07, "valence_top_at": "near k = (0.33, 0, −0.08)", "conduction_bottom_at": "near k = (0, 0.33, 0)", "valence_spin_splitting_meV": 0, "valence_spin_splitting_coefficient_α_eV_Å": 0, "conduction_spin_splitting_meV": 0, "conduction_spin_splitting_coefficient_α_eV_Å": 0}, "structure": {"cell": {"a": 8.522, "b": 7.947, "c": 8.269, "beta": 103.49}, "sites": [["Th", "4e", 0.186, 0.1943, 0.0453], ["Th", "4e", 0.2393, 0.6835, 0.9231], ["B", "4e", 0.0317, 0.5586, 0.2165], ["P", "4e", 0.4559, 0.0452, 0.7829], ["O", "4e", 0.0553, 0.1065, 0.6511], ["O", "4e", 0.089, 0.5627, 0.4005], ["O", "4e", 0.1101, 0.6999, 0.1511], ["O", "4e", 0.144, 0.0877, 0.3222], ["O", "4e", 0.3591, 0.5754, 0.6754], ["O", "4e", 0.366, 0.19, 0.844], ["O", "4e", 0.3878, 0.0457, 0.5924], ["O", "4e", 0.4304, 0.6253, 0.3563]], "relaxed_in": "r²SCAN", "starting_structure": "a measured one from the Crystallography Open Database"}, "ground_state": {"method": "r²SCAN", "program": "dft", "energy_above_hull_meV_per_atom": 0, "magnetic_order": "none"}, "notes_on_the_results": {"notes": ["Without the coupling, neither edge is a threefold level that lies clear of the other bands, so no split-off energy is given."]}, "run_times": {"this_property": ["r²SCAN+SOC single point with band energies (48 atoms, 3×3×3 k-mesh, with a search for the band edges over many further k-points): 58 s on 16 vCPUs (AMD EPYC)."]}}